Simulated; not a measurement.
{"formula": "Ag2CdGeCl6", "space_group": "R3", "property": "effective masses", "method": {"name": "r²SCAN+rVV10 without spin–orbit coupling or phonons, as the bare bands' conductivity masses, averaged over each edge's carriers at 300 K", "program": "The DFT code and BoltzTraP2 26.3.1", "known_error": "In our tests against HSE06 with spin–orbit coupling, r²SCAN's mean masses were 8% off for the electrons of 12 semiconductors and 13% off for the holes of nine, which were mostly too light."}, "notes": ["A carrier's mass is the harmonic mean over directions.", "The distance to the next band is the least at one k-point, among the states within 0.1 eV of the edge.", "Coordinates of k are in the reciprocal axes of the conventional cell.", "The remaining notes are on the crystal's structure and ground state.", "r²SCAN+rVV10 puts Cu's and Ag's filled d levels too high, so such a compound's gap is typically 1 to 2 eV too narrow, and can close."], "values": {"electron_mass_mₑ": 0.9, "electron_masses_by_direction_mₑ": {"in the ab plane": 1.1, "along c": 0.69}, "electron_density_of_states_mass_mₑ": 2.0, "effective_density_of_conduction_states_at_300_K_per_cm3": 7.1e+19, "conduction_bottom_at": "zone-boundary point k = (0.5, 0, 0.5)", "distance_to_the_next_conduction_band_eV": 1.05, "hole_mass_mₑ": 1.9, "hole_masses_by_direction_mₑ": {"in the ab plane": 2.1, "along c": 1.7}, "hole_density_of_states_mass_mₑ": 4.1, "effective_density_of_valence_states_at_300_K_per_cm3": 2e+20, "valence_top_at": "zone-boundary point k = (0, 0.5, 1)", "distance_to_the_next_valence_band_eV": 0.23}, "structure": {"cell": {"a": 6.768, "c": 17.983}, "sites": [["Ag", "3a", 0, 0, 0], ["Ag", "3a", 0, 0, 0.4945], ["Cd", "3a", 0, 0, 0.7013], ["Ge", "3a", 0, 0, 0.2029], ["Cl", "9b", 0.0317, 0.3435, 0.7749], ["Cl", "9b", 0.0335, 0.6847, 0.2758]], "relaxed_in": "r²SCAN+rVV10", "starting_structure": "a calculated one from the Alexandria database"}, "ground_state": {"method": "r²SCAN+rVV10", "program": "dft", "energy_above_hull_meV_per_atom": 64, "magnetic_order": "none"}, "run_times": {"this_property": ["r²SCAN+rVV10 single point with band energies (10 atoms, 50 k-points, bands at 40 k-points): 27 s on 4 vCPUs (Intel Xeon).", "r²SCAN+rVV10 single point with band energies, 4 runs (10 atoms, 50 k-points): from 25 s (bands at 320 k-points) to 79 s (bands at 264 k-points) on 16 vCPUs (Intel Xeon), summing to 2.9 min.", "BoltzTraP2, band interpolation and Boltzmann transport (10 atoms, 4 bands, 555 irreducible k-points): 5 s on 4 vCPUs (AMD EPYC).", "Together these used 49 vCPU-minutes."]}}